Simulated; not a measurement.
{"formula": "Ag2ScInO4", "space_group": "P-3m1", "property": "point defect", "of": {"defect": "N on O's site", "site": ["O", "2d", "1/3", "2/3", 0.4126]}, "method": {"name": "DD-RSH-CAM supercell at one k-point, with the atoms held where r²SCAN left them after a search in PBEsol, and corrected for its size", "program": "VASP 6.6.1, with our DFT code for the band gap and the permittivities, and pydefect 0.10.1 for the correction", "known_error": "Four deep acceptors' levels were 0.4 to 1.2 eV deeper than measured."}, "notes": ["Charges from +1 to −1 were calculated, in a supercell of 72 atoms whose images lie 9.7 Å apart. There, at one mean-value k-point, away from Γ, VASP relaxed nine defect structures with PBEsol, and then, with r²SCAN, the best at each charge that the defect held. A relaxation stops, often at its first step in the second functional, once it is predicted to gain under 4 meV more in the first or 8 meV in the second, and that gain is counted. One that runs out of steps may have up to 50 meV left. The size correction (after Kumagai and Oba) uses a static permittivity of 7.9 to 11.8 by axis. Of two sites it is on the one that is lowest at a charge of −1, by 0.63 eV in PBEsol. Its other charges were started only there, and on another site its levels may differ.", "Only the nearest neighbours are listed, so longer bonds may be left out.", "In our tests on nine oxides of Zn, Cd or main-group metals, DD-RSH-CAM's gap was always wider than the measured one, by 0.7 eV on average. So this gap may be too wide, and levels may lie nearer one edge or both than is given.", "The remaining notes are on the crystal's structure and ground state.", "r²SCAN puts Cu's and Ag's filled d levels too high, so such a compound's gap is typically 0.8 to 1.5 eV too narrow, and can close."], "caution": "Some of these results are doubtful; see the notes after them.", "values": {"host_band_gap_eV": 2.92, "stable_charges": [0, -1], "further_charges_may_be_stable": true, "transition_levels": [{"charges": "0/-1", "above_valence_band_eV": 1.68, "below_conduction_band_eV": 1.24}]}, "structure": {"cell": {"a": 3.243, "c": 12.524}, "sites": [["Ag", "2d", "1/3", "2/3", 0.246], ["Sc", "1a", 0, 0, 0], ["In", "1b", 0, 0, 0.5], ["O", "2d", "1/3", "2/3", 0.0805], ["O", "2d", "1/3", "2/3", 0.4126]], "relaxed_in": "r²SCAN", "starting_structure": "a calculated one from the Open Quantum Materials Database"}, "ground_state": {"method": "r²SCAN", "program": "our DFT code", "energy_above_hull_meV_per_atom": 3, "magnetic_order": "none"}, "notes_on_the_results": {"notes": ["VASP then ran DD-RSH-CAM on three of the defect's structures and on the perfect cell, with the atoms held. Those are the states that were stable in r²SCAN or might become so, and the hybrid hasn't tested any other charge. The valence-band top is the perfect cell's highest level, moved by r²SCAN's step from its k-point to the true top, and the gap of 2.9 eV is DD-RSH-CAM's by our DFT code. DD-RSH-CAM's share of exact exchange falls from 100% at short range to 19% at long range, which is the inverse of the crystal's electronic permittivity, and is half way between at 0.3 Å.", "As the Fermi level rises through the gap, the defect's charge goes from 0 to −1. (0/−1) lies 1.68 eV above the valence-band top and 1.24 eV below the conduction-band bottom. No positive state was found to be stable in the gap (but no starting structure put a second hole into the first one's distortion).", "Counting from the valence-band top, the study from r²SCAN's energies, in HSE06's gap of 2.2 eV, has (0/−1) at 0.80 eV. That puts (0/−1) 1.38 eV below HSE06's conduction-band bottom. That study's energy at a charge of 0 isn't plain r²SCAN's, whose self-interaction tends to spread a carrier. The trapped hole's energy is taken from its orbital, as calculated in the same structure without that carrier.", "At a charge of −1, it has 1 Ag at 2.02 Å and 3 In at 2.14 Å, where O had 1 Ag at 2.09 Å and 3 In at 2.17 Å. At a charge of 0, with one unpaired electron and 65% of the atoms' spin on one N, it has 1 Ag at 2.00 Å and 3 In at 2.18 to 2.25 Å, where O had 1 Ag at 2.09 Å and 3 In at 2.17 Å.", "At a charge of 0, DD-RSH-CAM leaves a force of 0.8 eV/Å, net of any in the perfect cell, on an atom, so that state might gain up to some tenths of an eV by relaxing. With self-interaction taken out, the study in r²SCAN traps a hole 0.80 eV from the valence-band top, at a charge of 0. Methods can differ by half an eV or more on such a carrier, even on one structure."]}, "run_times": {"this_property": ["Our DFT code, r²SCAN DFPT permittivity and Born charges with their ground state (8 atoms, 225 k-points, further k-points of its own for the field's response): 12 s on 16 vCPUs (AMD EPYC).", "Our DFT code, RPA@r²SCAN dielectric matrix at one q-point with its ground state (8 atoms, 9 k-points, 1,024 empty bands, 150 eV screening cutoff): 6 s on 16 vCPUs (AMD EPYC).", "Our DFT code, DD-RSH-CAM single point (8 atoms, 225 k-points): 98 s on 16 vCPUs (Intel Xeon).", "Our DFT code, DD-RSH-CAM's screened stand-in single point with band energies (8 atoms, 225 k-points, bands at 2 k-points): 94 s on 16 vCPUs (Intel Xeon).", "Our DFT code, r²SCAN single point (8 atoms, 98 k-points): 7 s on 4 vCPUs (Intel Xeon).", "Our DFT code, HSE06 single point with band energies (8 atoms, 225 k-points, bands at 2 k-points): 63 s on 16 vCPUs (AMD EPYC).", "Our DFT code, r²SCAN single point with band energies (8 atoms, 225 k-points, bands at 4 k-points): 7 s on 4 vCPUs (Intel Xeon).", "Our DFT code, r²SCAN DFPT Γ-point phonons, permittivity and Born charges with their ground state (8 atoms, 225 k-points, further k-points of its own for the field's response): 25 s on 16 vCPUs (AMD EPYC).", "pydefect, finite-size charge corrections, 13 runs: 2 to 4 s each on 4 vCPUs, summing to 32 s.", "Its runs, timed or not, include those on the perfect crystal, and the semilocal search for the defect's structures."]}}